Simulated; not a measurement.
{"formula": "Rb3SmEr2S6", "space_group": "C2/m", "property": "effective masses", "method": {"name": "r²SCAN+rVV10 without spin–orbit coupling or phonons, as the bare bands' conductivity masses, averaged over each edge's carriers at 300 K", "program": "Our DFT code and BoltzTraP2 26.3.1", "known_error": "We have no test with 4f electrons in the core, and in our tests against HSE06 with spin–orbit coupling, r²SCAN's mean masses were 8% off for the electrons of 12 semiconductors and 13% off for the holes of nine, which were mostly too light."}, "notes": ["A carrier's mass is the harmonic mean over directions.", "The distance to the next band is the least at one k-point, among the states within 0.1 eV of the edge.", "Real 4f levels, which are left out, can lie within the gap, and then take the place of a band edge.", "Coordinates of k are in the reciprocal axes of the conventional cell.", "The remaining notes are on the crystal's structure and ground state.", "Sm and Er are calculated as trivalent, with their 4f electrons held in the core, so those moments and levels are left out. Their PAW files are pslibrary's, regenerated with an added f projector that was set by agreement with VASP.", "Sm's empty 4f level may really lie below the conduction band, and narrow the gap.", "The gap in r²SCAN+rVV10 is usually too narrow, unless a real 4f level lies inside it."], "values": {"electron_mass_mₑ": 0.54, "electron_masses_by_direction_mₑ": {"along b": 0.49, "along a": 0.49, "normal to the ab plane": 0.67}, "electron_density_of_states_mass_mₑ": 1.3, "effective_density_of_conduction_states_at_300_K_per_cm3": 3.8e+19, "conduction_bottom_at": "zone-boundary point k = (0, 1, 0)", "distance_to_the_next_conduction_band_eV": 0.48, "hole_mass_mₑ": 0.9, "hole_masses_by_direction_mₑ": {"along a": 0.64, "along b": 0.65, "normal to the ab plane": 4.4}, "hole_density_of_states_mass_mₑ": 1.7, "effective_density_of_valence_states_at_300_K_per_cm3": 5.8e+19, "valence_top_at": "Γ", "distance_to_the_next_valence_band_eV": 0.0}, "structure": {"cell": {"a": 7.002, "b": 12.127, "c": 7.961, "beta": 107.06}, "sites": [["Rb", "2a", 0, 0, 0], ["Rb", "4g", 0, 0.3349, 0], ["Sm", "2d", 0, 0.5, 0.5], ["Er", "4h", 0, 0.1668, 0.5], ["S", "4i", 0.2234, 0, 0.6934], ["S", "8j", 0.2353, 0.3294, 0.694]], "relaxed_in": "r²SCAN+rVV10", "starting_structure": "a calculated one from the Alexandria database"}, "ground_state": {"method": "r²SCAN+rVV10", "program": "our DFT code", "energy_above_hull_meV_per_atom": 3, "magnetic_order_without_4f_moments": "none"}, "notes_on_the_results": {"notes": ["Two bands meet at the valence top, to within 5 meV."]}, "run_times": {"this_property": ["Our DFT code, r²SCAN+rVV10 single point with band energies, 6 runs (12 atoms, 30 k-points): from 6 s (bands at 101 k-points) to 30 s (bands at 320 k-points) on 16 vCPUs, summing to 1.8 min.", "BoltzTraP2, band interpolation and Boltzmann transport (12 atoms, 6 bands, 667 irreducible k-points): 37 s on 4 vCPUs (AMD EPYC).", "Together these used 31 vCPU-minutes."]}}